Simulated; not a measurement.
{"formula": "C8H8Cu2N8", "space_group": "P2_1/c", "property": "relaxed structure and formation energy", "method": {"name": "r²SCAN+rVV10", "program": "dft", "known_error": "On molecular and organic crystals with hydrogen in our tests, none with a Hubbard U, it put 14 formation energies 0.1 eV per atom below their measured enthalpies, and made volumes 5% too small, on average. Its competing phases and elements may have used one too. Put on one zero, their energies agreed within 0.13 meV per atom in nine of ten, but about one magnetic run in fifty ended in another state."}, "notes": ["The hull is built from a list of measured and predicted phases of these elements, in the same method. Most of those were relaxed by a learned potential and then loosely by DFT, which in a few left the potential's cell as it was.", "In our tests the cohesive energies of 22 transition metals missed by 0.4 eV per atom on average, and a compound carries its elements' errors in proportion.", "The formation energy leaves out zero-point energy, which matters with so much hydrogen.", "An organic compound can lie far above the hull and still keep, since its bonds change only over high barriers.", "The groups are judged by their atoms' distances, and leave out bonds to metals.", "A label such as C1 counts that element's sites, in the structure's order.", "The formation energy is relative to fcc Cu, graphite, N₂ molecules and H₂ molecules.", "Our list of phases has no other structure of this formula, so none was compared.", "The gap in r²SCAN+rVV10 is typically 20 to 30% too narrow, by our tests."], "values": {"formation_energy_eV_per_atom": 0.069, "energy_above_hull_meV_per_atom": 247, "cohesive_energy_eV_per_atom": 4.82, "band_gap_eV": 2.74, "gap_is_direct": false, "least_direct_gap_eV": 2.78, "density_g_per_cm3": 2.04, "volume_Å3_per_atom": 10.75, "magnetic_order": "none", "covalent_groups_of_non_metals_per_formula_unit": {"C6H8N6": 1, "CN": 2}, "dimensions_of_bonding": 3, "is_polar": false, "nearest_neighbours_Å": {"C–H": 1.08, "C–N": 1.17, "Cu–C": 1.85}, "neighbours": {"Cu": "1 C at 1.85 Å and 3 N (1 at 1.95, 1 at 2.05 and 1 at 2.06 Å) [CuCN₃ tetrahedron, angles 99 to 121°]", "C1": "2 H at 1.09 Å (109° apart), 1 N at 1.45 Å and 1 C at 1.53 Å (N–C–C 109°)", "C2": "1 N at 1.17 Å and 1 Cu at 1.85 Å (N–C–Cu 173°)", "C3 and C4": "1 H at 1.08 Å and 2 N at 1.31 to 1.35 Å (N–C–N 110°)", "N1": "1 C at 1.17 Å and 1 Cu at 1.95 Å (C–N–Cu 164°)", "N2 and N4": "1 C at 1.31 Å, 1 N at 1.38 Å (C–N–N 107°) and 1 Cu at 2.05 to 2.06 Å", "N3": "3 C (2 at 1.35 and 1 at 1.45 Å)", "H1, H2, H3 and H4": "1 C at 1.08 to 1.09 Å"}, "shortest_distances_of_other_pairs_Å": {"Cu–Cu": 3.91}, "lowest_mixture_of_other_formulas": [{"formula": "C3H6N6", "space_group": "P2_1/c", "share_of_atoms": 0.769, "formation_energy_eV_per_atom": -0.23}, {"formula": "C", "share_of_atoms": 0.154}, {"formula": "Cu", "share_of_atoms": 0.077}], "energy_above_that_mixture_meV_per_atom": 247}, "measured": ["Measured at 203 K: a = 6.125 Å, b = 12.974 Å, c = 8.548 Å and β = 120.06° (Habib et al., Inorganic Chemistry, 2009; COD 4301598). The relaxed volume is 4.9% smaller. In the measured cell, the relaxed fractional coordinates put every atom but H within 0.06 Å of its measured place, and every H within 0.21 Å. A measured place of H is often rough, above all where it was found with X-rays, which hardly see H and put it too near the atom that it is bonded to. One C atom's nearest N in the measured crystal lies at 1.15 Å, and in the relaxed one those two lie 1.17 Å apart. Either the calculation or the measurement may be at fault, since published coordinates are often much less sure than the cell.", "Measured: volume 11.31 Å³/atom (203 K, diffraction)."], "structure": {"cell": {"a": 5.961, "b": 12.711, "c": 8.429, "beta": 118.93}, "sites": [["Cu", "4e", 0.038, 0.1526, 0.4962], ["C", "4e", 0.0302, 0.0286, 0.0878], ["C", "4e", 0.0597, 0.2461, 0.3364], ["C", "4e", 0.4382, 0.5622, 0.8049], ["C", "4e", 0.479, 0.1013, 0.2545], ["N", "4e", 0.0555, 0.2013, 0.7207], ["N", "4e", 0.2914, 0.5657, 0.1319], ["N", "4e", 0.304, 0.0234, 0.2118], ["N", "4e", 0.3176, 0.0388, 0.6004], ["H", "4e", 0.0227, 0.6115, 0.4368], ["H", "4e", 0.0694, 0.0083, 0.8468], ["H", "4e", 0.3504, 0.637, 0.8017], ["H", "4e", 0.4294, 0.1803, 0.202]], "relaxed_in": "r²SCAN+rVV10", "before_relaxation": {"source": "a measured one from the Crystallography Open Database", "space_group": "P2_1/c", "cell": {"a": 6.125, "b": 12.974, "c": 8.548, "beta": 120.06}, "sites": [["Cu", "4e", 0.0338, 0.151, 0.4965], ["C", "4e", 0.0332, 0.0267, 0.0882], ["C", "4e", 0.0528, 0.2449, 0.3321], ["C", "4e", 0.4426, 0.5618, 0.8034], ["C", "4e", 0.478, 0.097, 0.2526], ["N", "4e", 0.0493, 0.2048, 0.7208], ["N", "4e", 0.2939, 0.5634, 0.136], ["N", "4e", 0.3065, 0.0211, 0.2103], ["N", "4e", 0.3175, 0.0399, 0.604], ["H", "4e", 0.0207, 0.5989, 0.4349], ["H", "4e", 0.0543, 0.007, 0.8561], ["H", "4e", 0.3737, 0.6268, 0.8018], ["H", "4e", 0.439, 0.1648, 0.2082]]}}, "notes_on_the_results": {"notes": ["DFT reaches this structure both by itself and after a learned potential has taken the relaxation's first steps. No distortion of lower symmetry was looked for, except any that an order of spins or orbitals brings, so the crystal may be unstable against one.", "The relaxed crystal is itself among the listed phases, and the Materials Project or the COD lists a sample in its space group.", "No moments survive from a start with parallel spins.", "The band gap is indirect, from a point near k = (0.22, 0, −0.51) to the zone-boundary point k = (0.5, 0, 0). The least direct gap lies at the zone-boundary point k = (0.5, 0, 0). Here k is in the reciprocal axes of the conventional cell."]}, "run_times": {"relaxation_and_ground_state": ["The learned potential PET-MAD, first guess at the structure, which DFT may not use (52 atoms): 34 s on 4 vCPUs (AMD EPYC).", "r²SCAN+rVV10 single point, 3 runs (52 atoms): from 16 s to 19 s (both of those: 18 k-points, spin-polarised) on 16 vCPUs (AMD EPYC), summing to 52 s.", "r²SCAN+rVV10 relaxation, 2 runs (52 atoms, 10 steps): 22 s (12 k-points) and 26 s (18 k-points) on 16 vCPUs (AMD EPYC).", "r²SCAN+rVV10 single point with band energies, 2 runs (52 atoms, 24 k-points): 12 s (bands at 22 k-points) and 27 s (bands at 60 k-points) on 16 vCPUs (AMD EPYC).", "Together these used 39 vCPU-minutes."]}}